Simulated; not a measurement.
{"formula": "Rb4KF6", "space_group": "R-3c", "property": "plasma frequency and Fermi velocity", "method": {"name": "r²SCAN", "program": "The DFT code and BoltzTraP2 26.3.1", "known_error": "In our tests on 28 metals, its plasma frequencies missed the measured ones by 13% in the median and were mostly too high, most of all in the magnets Fe and FeSn, at 1.7 and 2.6 times the measured."}, "notes": ["BoltzTraP2 interpolated the bands from 978 irreducible k-points. The sums over the Fermi surface are at 300 K, without spin–orbit coupling. The plasma frequency is Drude's, unscreened. All electrons are taken to have one mean free path λ, which isn't calculated. Correlations that make electrons heavier are left out.", "These are the figures of the magnetic order that is given, and can change much with that order.", "The remaining notes are on the crystal's structure and ground state.", "r²SCAN can give a metal moments that are too large, or that the real one lacks, and can choose the wrong order."], "caution": "The crystal's structure or ground state is in some doubt; see the notes after the results.", "structure": {"cell": {"a": 10.797, "c": 13.74}, "sites": [["Rb", "6a", 0, 0, 0.25], ["Rb", "18e", 0.3736, 0, 0.25], ["K", "6b", 0, 0, 0], ["F", "36f", 0.0195, 0.1971, 0.3894]], "relaxed_in": "r²SCAN", "starting_structure": "a calculated one from the Alexandria database"}, "values": {"plasma_frequency_eV": 0.43, "rms_fermi_velocity_1e5_m_per_s": 0.33, "resistivity_times_mean_free_path_1e-16_ohm_m2": 96.1, "lowest_plasma_frequency_eV": 0.36, "highest_plasma_frequency_eV": 0.54, "resistivity_times_mean_free_path_along_best_axis_1e-16_ohm_m2": 62.4, "resistivity_times_mean_free_path_along_worst_axis_1e-16_ohm_m2": 132, "spin_polarisation_of_current_percent": -100}, "ground_state": {"method": "r²SCAN", "program": "dft", "energy_above_hull_meV_per_atom": 66, "magnetic_order": "ferromagnetic", "kind_of_order_is_decided_in_this_method": false}, "notes_on_the_results": {"notes": ["The plasma frequency is 0.36 eV in the ab plane and 0.54 along c, with a root mean square of 0.43.", "The resistivity times λ is 132 × 10⁻¹⁶ Ω m² in the ab plane and 62.4 along c, with a harmonic mean of 96.1.", "The mean plasma frequency is 0.00 eV for the majority spin and 0.43 eV for the minority spin, which add in squares. In these sums the two spins have 0.00 and 1.35 states per eV and atom. With one relaxation time, the current's spin polarisation is 100%, in favour of the minority spin.", "The remaining notes are on the crystal's structure and ground state.", "The magnetic order is undecided, since the lowest states are too close to rank with confidence.", "The ground state's Fermi level lies less than 0.1 eV below a gap of about 6.7 eV, with 2 holes between them for every 22 atoms. The crystal's carriers and moments are those of holes in its anions' p bands. A functional without exact exchange spreads such holes too far, and so can a hybrid on the same symmetric structure. A real crystal would probably trap them, on single anions or in bonds between two, and not be a magnetic metal."]}, "run_times": {"this_property": ["r²SCAN single point with band energies, 10 runs (22 atoms, 200 k-points, spin-polarised): from 32 s (bands at 58 k-points) to 3.2 min (bands at 489 k-points) on 16 vCPUs (Intel Xeon), summing to 20 min.", "BoltzTraP2, band interpolation and Boltzmann transport, 5 runs (22 atoms): from 4 s (23 bands, 28 irreducible k-points) to 12 s (23 bands, 978 irreducible k-points) on 4 vCPUs (AMD EPYC), summing to 30 s.", "Together these used 5.3 vCPU-hours."]}}